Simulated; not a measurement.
{"formula": "Ba2AuInO4", "space_group": "P4/mmm", "property": "electronic permittivity and Born charges", "method": {"name": "HSE06 perturbation theory, with the ions held, on the structure from r²SCAN", "program": "dft", "known_error": "In our tests of HSE06 on 19 crystals without moments, the electronic permittivity was typically 2% from the measured one, and at worst 35% too low."}, "notes": ["The indices and the reflectance, at normal incidence, hold well below the gap and above the vibrations, and the polarisability is by Clausius and Mossotti's relation. A single permittivity is a mean over directions, and the single index and the reflectance follow from the mean electronic permittivity. The principal indices are listed lowest first, and the birefringence is their spread.", "Tensors have x along a and y in the plane of a and b, and a Born tensor is that of the atom at its site's listed position, with a row for each direction of the field. An element's sites are numbered in the structure's order.", "The structure's stability wasn't tested in HSE06.", "The values leave out spin–orbit coupling.", "The remaining notes are on the crystal's structure and ground state.", "The gap of an oxide of Zn, Cd, In or tetravalent Sn in r²SCAN is often half the real one."], "values": {"electronic_permittivity": 4.14, "refractive_index": 2.04, "principal_refractive_indices": [1.999, 1.999, 2.108], "birefringence": 0.109, "reflectance_below_the_gap": 0.116, "electronic_polarisability_Å3_per_formula_unit": 18.0, "electronic_permittivity_tensor": [[4.0, 0, 0], [0, 4.0, 0], [0, 0, 4.44]], "born_charges_e": [{"site": "Ba", "mean": 2.76, "tensor": [[2.89, 0, 0], [0, 2.89, 0], [0, 0, 2.49]]}, {"site": "Au", "mean": 0.2, "tensor": [[-1.0, 0, 0], [0, -1.0, 0], [0, 0, 2.59]]}, {"site": "In", "mean": 3.59, "tensor": [[3.42, 0, 0], [0, 3.42, 0], [0, 0, 3.92]]}, {"site": "O1", "mean": -2.46, "tensor": [[-2.87, 0, 0], [0, -2.34, 0], [0, 0, -2.18]]}, {"site": "O2", "mean": -2.19, "tensor": [[-1.5, 0, 0], [0, -1.5, 0], [0, 0, -3.56]]}]}, "structure": {"cell": {"a": 4.158, "c": 8.535}, "sites": [["Ba", "2g", 0, 0, 0.2753], ["Au", "1c", 0.5, 0.5, 0], ["In", "1d", 0.5, 0.5, 0.5], ["O", "2e", 0, 0.5, 0.5], ["O", "2h", 0.5, 0.5, 0.2343]], "relaxed_in": "r²SCAN", "starting_structure": "a calculated one, made by putting other elements into a structure from the Materials Project or the Crystallography Open Database and relaxing it with the learned potential PET-OMat"}, "ground_state": {"method": "r²SCAN", "program": "dft", "energy_above_hull_meV_per_atom": 0, "magnetic_order": "none"}, "run_times": {"this_property": ["HSE06 single point (8 atoms, 32 k-points): 8 s on 16 vCPUs (AMD EPYC).", "HSE06 DFPT permittivity and Born charges with their ground state (8 atoms, 32 k-points, 256-point k-mesh for the field's response in a reduced basis, 600-point k-mesh for the sum of the electric susceptibility, 18-point k-mesh for the exact exchange in that response): 9.0 min on 16 vCPUs (AMD EPYC).", "Together these used 2.4 vCPU-hours."]}}